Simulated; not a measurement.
{"material": "amorphous SiO₂/largely crystalline HfO₂ with an oxide layer of 75% Al and 25% Sr", "family": "dipole layers between amorphous silica and largely crystalline hafnia", "design": {"dopant": "Al", "codopant": "Sr", "share": 25}, "added_cations_1e14_per_cm2": {"Al": 5.44, "Sr": 1.81}, "method": "Learned potentials made this structure. NEP89 quenched the two films, and PET-MAD relaxed them, and then, with every mass set to 25 u, melted the middle of the stack at 5000 K, held it at 3200 K for 4.5 ps, cooled it to 1400 K in 9 ps and then to 100 K, and relaxed it. r²SCAN at 500 eV (PAW, Γ point, dipole correction) then relaxed it for up to 12 steps, towards 0.12 eV/Å. Atoms tagged 0 stayed where the potentials put them, and those tagged 2 moved as one body. The undoped stacks' and crystalline oxides' values were calculated beforehand in the DFT code, with the same PAW files. A threshold shift is the vacuum step of a blank, which is the same stack with a layer of HfO₂, less this stack's.", "check_against_measurements": "This method missed its check: for six elements, differences between mean shifts were 0.32 V off, where 0.25 was allowed and predicting no change gives 0.44. That supports a large change's direction, and not its size. The other quantities are unchecked. Measured with Al alone, in other stacks: +40 mV for each 10¹⁴/cm² (Suarez-Segovia et al., IEEE Electron Device Letters), and +0.12 V for 0.56 nm of its oxide (Zheng et al., IEEE Transactions on Electron Devices, 2022). Measured with Sr alone, in other stacks: the most negative of five caps of unknown dose (Kirsch et al., Applied Physics Letters, 2008), whose shifts were 0.25 to 0.6 V in size (Sivasubramani et al., VLSI Symposium 2007).", "limits": "There is no silicon channel, gate metal or fixed charge, and the layer was put at the interface by hand. The potentials have no explicit long-range electrostatics. PET-MAD's energies favour large dipoles more than r²SCAN's do, so it probably exaggerates differences between layers. The slab's free faces can set its gap. The melt's height is fixed by an assumed volume for each oxide, which the added thickness mostly repeats.", "note": "This is one small glass. Its step scatters from glass to glass by 0.6 to 1.2 V, depending on the layer, so only the mean of many is a prediction. A state's shares are as the DFT code divides it among the atoms, and another division would give other shares.", "zero_of_the_shifts": "The blank only adds HfO₂ to HfO₂, which should shift nothing, yet its vacuum step lies 0.26 ± 0.05 V from that of the stack with no layer, for an unknown cause. So the zero of these shifts is unsure by about that much, and those from the blank were mostly more negative than the measured ones. This layer's mean shift is negative from the blank and positive from the stack with no layer, so the calculation doesn't show which way it moves a threshold.", "threshold_shift_of_all_cells_V": {"mean": -0.218, "standard_error": 0.081, "cells": 128, "mean_from_the_stack_with_no_layer": 0.046}, "r2SCAN": {"vacuum_step_hafnia_less_silica_eV": -1.467, "slab_gap_eV": 4.053, "highest_filled_state_shares": {"Si": 0.0, "O": 0.95, "Hf": 0.03, "Al": 0.01, "Sr": 0.0}, "lowest_empty_state_shares": {"Si": 0.0, "O": 0.39, "Hf": 0.6, "Al": 0.0, "Sr": 0.0}, "threshold_shift_V": 0.074, "largest_force_left_eV_per_angstrom": 0.103, "dopants": {"Al": {"effective_coordination_number": 4.16, "oxygen_bond_angstrom": 1.79, "share_of_its_oxygens_on_Si": 0.38, "share_of_its_oxygens_on_Hf": 0.62}, "Sr": {"effective_coordination_number": 5.72, "oxygen_bond_angstrom": 2.615, "share_of_its_oxygens_on_Si": 0.46, "share_of_its_oxygens_on_Hf": 0.62}}, "Si_O_Si_bridges": 42, "oxygens_on_one_Si": 12, "O_O_bonds": 0}, "structure_from_the_learned_potentials": {"cell_angstrom": [10.5, 10.5, 28.0], "elements": "Si O O O O O O O O O Si Si O Si O O O O O Si O O Si Si Si O O Si O O O O O Si Si Si Si O O O Si O Si O O Si O Si O O O O O O O Si Si O O Si O Si Si O O Si O O O O O Si Hf Hf O Hf Hf O O O Hf O Hf O O O O O O O O O O O Hf Hf O O O O O O O O O O O Hf O O O Hf O Hf Hf O Hf O O Hf O Hf Hf O O Hf O O Hf O O Hf Hf O Hf O O O Hf O Hf O O Hf Al Al O O O O O Al O O Al O O Sr Sr O Al Al O", "tags": "0100100000001111101000011001101000111101010101101010101100100110000111101112121222122222222111221122211212211212121112121222111221112121111212211111111111111111111", "positions_angstrom": [[1.001, 0.464, 6.015], [0.718, 9.815, 10.097], [0.733, 9.462, 5.388], [10.414, 1.648, 5.674], [2.682, 9.787, 11.908], [9.079, 9.995, 8.352], [3.467, 5.588, 7.227], [7.79, 6.24, 5.027], [2.524, 7.428, 5.402], [0.857, 7.606, 7.34], [3.625, 1.691, 6.479], [9.263, 5.832, 5.61], [9.762, 9.614, 13.518], [5.018, 7.718, 13.39], [8.762, 0.931, 11.948], [9.48, 3.393, 11.378], [7.09, 4.474, 11.888], [1.061, 4.887, 7.576], [2.334, 1.314, 10.097], [0.24, 6.236, 7.97], [2.949, 3.075, 6.965], [9.174, 3.035, 7.706], [0.988, 7.881, 5.737], [8.472, 4.678, 11.133], [2.277, 2.179, 13.12], [4.939, 6.402, 5.079], [7.831, 2.153, 5.649], [1.702, 0.173, 11.056], [0.383, 6.408, 9.602], [4.55, 7.909, 7.159], [4.773, 1.945, 9.85], [6.599, 3.22, 7.706], [0.977, 0.293, 7.621], [2.572, 4.368, 7.84], [9.027, 1.964, 10.759], [10.477, 0.138, 8.884], [0.426, 6.35, 11.271], [7.334, 9.113, 10.214], [10.41, 6.859, 5.017], [5.845, 8.272, 12.048], [3.802, 6.824, 6.194], [7.728, 2.244, 9.834], [9.294, 2.764, 6.083], [8.16, 4.755, 9.506], [5.089, 1.95, 5.811], [5.803, 8.569, 10.473], [2.916, 3.886, 9.383], [7.906, 3.385, 8.684], [3.2, 2.913, 11.895], [3.947, 0.714, 7.712], [3.807, 6.854, 12.835], [9.305, 6.053, 7.234], [10.163, 1.504, 9.693], [6.349, 5.993, 7.189], [1.56, 5.453, 11.966], [3.332, 2.579, 10.274], [7.565, 9.588, 8.683], [6.233, 4.165, 5.252], [0.506, 7.822, 12.013], [6.339, 5.727, 5.582], [6.504, 0.295, 8.457], [4.984, 0.559, 8.976], [0.283, 8.355, 13.515], [2.498, 0.951, 5.567], [7.126, 8.416, 7.664], [6.422, 2.822, 6.12], [9.533, 4.225, 5.357], [9.372, 5.917, 11.636], [5.604, 7.277, 9.5], [1.765, 3.45, 13.919], [4.771, 9.752, 9.966], [5.906, 7.376, 7.894], [1.547, 3.074, 18.805], [8.766, 2.61, 18.889], [8.779, 1.09, 17.442], [8.736, 7.072, 22.554], [2.951, 5.616, 17.188], [1.732, 8.326, 20.97], [1.484, 7.0, 17.076], [1.735, 0.351, 21.164], [3.485, 9.738, 21.454], [5.235, 8.326, 20.972], [7.868, 2.348, 15.589], [10.488, 5.922, 22.978], [3.485, 3.115, 22.925], [8.735, 5.599, 21.168], [10.485, 8.362, 22.926], [5.233, 3.075, 20.968], [6.981, 3.114, 22.924], [6.984, 8.364, 22.929], [3.486, 0.675, 22.978], [2.896, 5.634, 15.22], [10.28, 4.298, 19.326], [5.022, 4.433, 13.866], [3.485, 4.487, 21.453], [10.485, 9.736, 21.456], [3.198, 9.558, 19.399], [6.821, 2.071, 13.81], [10.486, 3.113, 22.923], [6.984, 0.674, 22.983], [1.735, 3.076, 20.968], [7.246, 7.06, 18.99], [6.859, 0.576, 15.895], [3.486, 5.924, 22.981], [5.038, 6.175, 17.257], [8.734, 8.326, 20.972], [5.237, 0.35, 21.164], [0.152, 0.25, 17.693], [7.386, 9.56, 19.211], [5.234, 5.601, 21.165], [7.662, 4.277, 14.68], [6.984, 9.737, 21.458], [0.019, 1.737, 19.214], [1.736, 7.071, 22.552], [5.416, 3.149, 18.609], [7.954, 6.124, 16.59], [6.328, 5.489, 15.698], [8.734, 0.35, 21.169], [6.888, 1.798, 19.046], [5.236, 1.822, 22.552], [5.99, 3.617, 16.779], [8.735, 1.822, 22.553], [5.234, 7.072, 22.554], [6.983, 5.925, 22.978], [2.03, 9.426, 17.213], [5.267, 7.605, 18.754], [5.105, 9.21, 17.644], [10.486, 0.674, 22.979], [1.736, 1.823, 22.552], [3.287, 6.899, 18.936], [8.864, 3.698, 17.18], [1.663, 8.126, 18.845], [6.984, 4.488, 21.453], [9.906, 7.081, 18.764], [10.486, 4.487, 21.453], [3.513, 4.004, 19.025], [4.69, 1.256, 18.016], [7.149, 4.324, 19.296], [8.602, 5.578, 18.347], [1.738, 5.601, 21.162], [6.524, 0.224, 17.786], [3.481, 8.365, 22.924], [8.734, 3.076, 20.97], [3.144, 5.058, 13.36], [0.919, 8.293, 15.953], [8.677, 8.302, 19.195], [2.017, 1.335, 17.818], [4.56, 9.156, 14.026], [6.047, 7.044, 14.423], [10.091, 9.276, 16.532], [1.544, 4.192, 17.187], [6.548, 3.722, 13.341], [3.05, 1.073, 13.964], [0.046, 7.229, 14.661], [3.029, 9.858, 13.619], [1.017, 1.228, 12.349], [9.564, 1.85, 14.647], [10.421, 4.748, 15.172], [6.924, 10.211, 13.609], [10.445, 9.494, 19.282], [3.344, 0.056, 17.941], [9.919, 0.841, 13.27], [1.646, 8.996, 14.345]]}, "structure_after_r2SCAN": {"cell_angstrom": [10.5, 10.5, 28.0], "elements": "Si O O O O O O O O O Si Si O Si O O O O O Si O O Si Si Si O O Si O O O O O Si Si Si Si O O O Si O Si O O Si O Si O O O O O O O Si Si O O Si O Si Si O O Si O O O O O Si Hf Hf O Hf Hf O O O Hf O Hf O O O O O O O O O O O Hf Hf O O O O O O O O O O O Hf O O O Hf O Hf Hf O Hf O O Hf O Hf Hf O O Hf O O Hf O O Hf Hf O Hf O O O Hf O Hf O O Hf Al Al O O O O O Al O O Al O O Sr Sr O Al Al O", "tags": "0100100000001111101000011001101000111101010101101010101100100110000111101112121222122222222111221122211212211212121112121222111221112121111212211111111111111111111", "positions_angstrom": [[1.001, 0.464, 6.015], [0.674, 9.821, 10.077], [0.733, 9.462, 5.388], [10.414, 1.648, 5.674], [2.673, 9.798, 11.854], [9.079, 9.995, 8.352], [3.467, 5.588, 7.227], [7.79, 6.24, 5.027], [2.524, 7.428, 5.402], [0.857, 7.606, 7.34], [3.625, 1.691, 6.479], [9.263, 5.832, 5.61], [9.6, 9.543, 13.334], [4.857, 7.659, 13.289], [8.716, 0.911, 11.868], [9.398, 3.411, 11.397], [6.973, 4.513, 11.755], [1.061, 4.887, 7.576], [2.293, 1.304, 10.054], [0.24, 6.236, 7.97], [2.949, 3.075, 6.965], [9.174, 3.035, 7.706], [0.988, 7.881, 5.737], [8.399, 4.699, 11.094], [2.183, 2.132, 13.108], [4.939, 6.402, 5.079], [7.831, 2.153, 5.649], [1.669, 0.168, 11.02], [0.322, 6.39, 9.577], [4.55, 7.909, 7.159], [4.752, 1.924, 9.869], [6.599, 3.22, 7.706], [0.977, 0.293, 7.621], [2.572, 4.368, 7.84], [9.007, 1.981, 10.735], [10.463, 0.164, 8.874], [0.346, 6.316, 11.216], [7.301, 9.099, 10.211], [10.41, 6.859, 5.017], [5.744, 8.261, 12.006], [3.802, 6.824, 6.194], [7.703, 2.253, 9.824], [9.294, 2.764, 6.083], [8.169, 4.77, 9.465], [5.089, 1.95, 5.811], [5.762, 8.552, 10.436], [2.911, 3.88, 9.384], [7.906, 3.385, 8.684], [3.134, 2.854, 11.889], [3.947, 0.714, 7.712], [3.697, 6.779, 12.655], [9.305, 6.053, 7.234], [10.15, 1.542, 9.668], [6.349, 5.993, 7.189], [1.436, 5.373, 11.899], [3.298, 2.555, 10.26], [7.565, 9.588, 8.683], [6.233, 4.165, 5.252], [0.486, 7.807, 11.866], [6.339, 5.727, 5.582], [6.504, 0.295, 8.457], [4.981, 0.556, 8.968], [0.141, 8.312, 13.341], [2.498, 0.951, 5.567], [7.126, 8.416, 7.664], [6.422, 2.822, 6.12], [9.533, 4.225, 5.357], [9.288, 5.935, 11.62], [5.592, 7.248, 9.487], [1.63, 3.408, 13.856], [4.746, 9.738, 9.928], [5.906, 7.376, 7.894], [1.19, 3.059, 18.498], [8.395, 2.547, 18.629], [8.37, 1.006, 17.213], [8.397, 7.067, 22.248], [2.691, 5.58, 17.024], [1.393, 8.322, 20.664], [1.239, 6.978, 16.845], [1.396, 0.347, 20.859], [3.146, 9.734, 21.148], [4.895, 8.322, 20.666], [7.592, 2.261, 15.407], [10.149, 5.918, 22.672], [3.146, 3.111, 22.619], [8.396, 5.595, 20.862], [10.146, 8.357, 22.621], [4.894, 3.071, 20.663], [6.642, 3.11, 22.618], [6.645, 8.36, 22.624], [3.147, 0.67, 22.672], [2.827, 5.622, 15.071], [9.952, 4.281, 19.044], [4.903, 4.365, 13.718], [3.146, 4.482, 21.148], [10.146, 9.732, 21.15], [2.823, 9.616, 19.099], [6.678, 2.007, 13.553], [10.146, 3.109, 22.617], [6.645, 0.67, 22.677], [1.396, 3.072, 20.663], [7.006, 7.021, 18.728], [6.526, 0.494, 15.623], [3.146, 5.92, 22.675], [4.832, 5.974, 17.13], [8.395, 8.322, 20.666], [4.898, 0.346, 20.858], [-0.21, 0.244, 17.361], [7.05, 9.515, 18.924], [4.895, 5.596, 20.859], [7.503, 4.194, 14.485], [6.645, 9.732, 21.152], [-0.326, 1.71, 18.903], [1.397, 7.067, 22.246], [5.106, 3.105, 18.312], [7.748, 6.046, 16.346], [6.104, 5.37, 15.509], [8.395, 0.346, 20.863], [6.507, 1.735, 18.799], [4.896, 1.817, 22.246], [5.821, 3.417, 16.488], [8.396, 1.818, 22.248], [4.895, 7.067, 22.248], [6.644, 5.921, 22.672], [1.677, 9.435, 16.924], [5.024, 7.53, 18.52], [4.806, 9.097, 17.393], [10.146, 0.67, 22.673], [1.397, 1.819, 22.246], [3.017, 6.919, 18.696], [8.599, 3.606, 16.938], [1.349, 8.127, 18.576], [6.644, 4.483, 21.148], [9.652, 7.071, 18.525], [10.147, 4.483, 21.147], [3.179, 3.977, 18.712], [4.329, 1.224, 17.698], [6.83, 4.284, 18.994], [8.361, 5.545, 18.119], [1.398, 5.597, 20.856], [6.15, 0.159, 17.504], [3.142, 8.361, 22.618], [8.395, 3.071, 20.664], [3.022, 5.002, 13.24], [0.64, 8.261, 15.76], [8.402, 8.302, 18.889], [1.647, 1.355, 17.47], [4.389, 9.055, 13.98], [5.877, 6.953, 14.302], [9.745, 9.186, 16.306], [1.213, 4.223, 16.923], [6.412, 3.667, 13.142], [2.923, 1.025, 13.98], [-0.146, 7.179, 14.456], [2.9, 9.819, 13.582], [0.946, 1.182, 12.306], [9.405, 1.706, 14.605], [10.104, 4.686, 14.924], [6.851, 10.132, 13.397], [10.093, 9.5, 18.982], [2.947, 0.092, 17.639], [9.826, 0.769, 13.204], [1.457, 8.972, 14.2]]}, "run_times": ["melt and quench of 2 cells with the learned potential PET-MAD, 64 runs (163 atoms): 3,071 to 5,896 s each on 4 vCPUs (AMD EPYC, Intel Xeon).", "r²SCAN relaxation, 128 runs (163 atoms): 116 to 960 s each on 16 vCPUs (AMD EPYC, Intel Xeon).", "HSE06 single point, 4 runs (163 atoms): 497 to 855 s each on 16 vCPUs (AMD EPYC, Intel Xeon)."]}